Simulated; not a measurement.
{"material": "KTa₀.₅Nb₀.₅O₃/LaScO₃ on KNb₀.₇₅Sb₀.₂₅O₃(001)", "family": "junctions of perovskite oxides", "design": {"substrate": "KNb0.75Sb0.25O3", "face": "001", "first": "KTa0.5Nb0.5O3", "second": "LaScO3"}, "junction": "KTa₀.₅Nb₀.₅O₃/LaScO₃ on KNb₀.₇₅Sb₀.₂₅O₃(001)", "structure": "perovskite", "substrate": "KNb₀.₇₅Sb₀.₂₅O₃", "face": "(001)", "method": {"program": "dft", "version": "0.2.0 for most permittivities and relaxations of superlattices", "settings": "PAW at 520 eV. Each layer is relaxed in r²SCAN as a strained bulk crystal. Its band edges are those of a dielectric-dependent hybrid, which is PBE0 with its share of exact exchange set once to the inverse of the layer's electronic permittivity in r²SCAN. r²SCAN adds the shifts from a finer k-mesh and from spin–orbit coupling. The potentials at the atoms of an r²SCAN superlattice line up the two layers, whose middles are held while the interfaces relax, and the barriers are the mean of its two interfaces'."}, "check_against_measurements": {"summary": "The barrier for holes was compared with five measured junctions (Schafranek et al., 2011; Treske et al., 2015; Baniecki et al., 2017; Kim et al., 2019; Hoffmann et al., 2026), which are too few for a verdict. Two of the five are photoemission values that their authors think 0.3 and 0.4 eV too small, and two more junctions were left out since laboratories disagree. Its mean error was 0.58 eV in a value, more than the measured values' mean size of 0.34 eV, and 0.43 eV in a change between two junctions, which beats predicting no change (0.73 eV) only through one of the five. Two barriers calculated as 1.1 eV were measured as 0.16 and 0.30 eV, and one calculated as −0.54 eV as 0.15 eV. HSE06, which hadn't been chosen beforehand, did better on the same five, with 0.37 eV in a value and 0.16 eV in a change. The barrier for electrons did worse than predicting no change, with a mean error of 1.2 eV on six junctions, whose values were derived from valence offsets and gaps, or from tunnelling fits that their authors call underestimates (Kim et al., 2017 and 2019; Cho et al., 2021). Alloys and the gaps are unchecked.", "properties": {"barrier for holes": {"bar": "missed, with too few cases, an error in a change of 0.43 eV, against a bar of 0.35 and 0.73 for predicting no change, and an error in a value of 0.58 eV, against a bar of 0.17", "least_change_taken_as_resolved": "0.75 eV"}}, "failed": {"barrier for electrons": "an error in a change of 0.83 eV, against a bar of 0.13 and 0.27 for predicting no change"}}, "warnings": "An alloy is one small ordered cell, the interfaces are undoped, and the atoms don't vibrate. Whether a layer could be grown, or would relax its strain, separate or take another structure, is untested. Each bulk layer keeps a centre of inversion, so a ferroelectric is calculated unpolarised. The superlattice's free planes can polarise. In five junctions with a titanate, barring their moves in the plane changed the r²SCAN line-up by up to 0.05 eV. Relaxed in the DFT code's r²SCAN, eleven alloys' lattice constants lay from 0.1% below to 0.8% above the interpolated ones, so an alloy's strains can be out by that much. Two B cations in equal amounts are in rock-salt order, whose gap may be far from a random alloy's. The layers share an AO plane at one interface and a BO₂ plane at the other, and the barriers are the mean of the two. Those planes leave no charge even where the cations' valences differ, so any electron gas is left out.", "definitions": "The barrier for electrons is the second layer's conduction edge less the first's, and that for holes is the first's valence edge less the second's. Of the four methods, the last is the result, and the only one that the check against measurements speaks of. The substrate only sets the lattice in the plane. Strain is positive under tension, against a lattice that in an alloy is interpolated linearly between calculated ones.", "barriers_from_the_first_layer_into_the_second_eV": {"r²SCAN": {"electrons": 2.422, "holes": -0.189}, "HSE06": {"electrons": 2.836, "holes": -0.184}, "dielectric-dependent hybrid": {"electrons": 2.849, "holes": -0.032}, "that hybrid with spin–orbit coupling": {"electrons": 2.937, "holes": -0.036}}, "calculated_alignment": "between straddling and staggered, as one barrier is under 0.1 eV", "layers": [{"material": "KTa₀.₅Nb₀.₅O₃", "is_an_ordered_model_of_an_alloy": true, "strains_along_the_cell_vectors_in_the_plane_percent": [-0.12, -0.12], "principal_strains_in_the_plane_percent": [-0.12, -0.12], "strain_along_the_growth_percent": 0.05, "mean_bonds_A": {"Ta–O": 1.994, "Nb–O": 1.997}, "mean_B_O_B_angles_degrees": {"in the plane": 180.0, "across the plane": 180.0}, "electronic_permittivity_r2scan": 5.3, "share_of_exact_exchange": 0.189, "orbitals_of_the_edges_r2scan": {"valence": {"O 2p": 1.0}, "conduction": {"Ta 5d": 0.425, "Nb 4d": 0.57}}, "gap_eV": {"r²SCAN": 2.247, "HSE06": 3.164, "dielectric-dependent hybrid": 3.385, "that hybrid with spin–orbit coupling": 3.301}, "structure_before_relaxing_A": {"symbols": ["O", "O", "O", "O", "O", "O", "O", "O", "O", "O", "O", "O", "Ta", "Nb", "Nb", "Ta", "K", "K", "K", "K"], "cell": [[5.64, 0.0, 0.0], [0.0, 5.64, 0.0], [0.0, 0.0, 7.991946]], "positions": [[1.269, 1.551, -0.1998], [4.089, 1.269, 0.1998], [1.551, 4.371, -0.1998], [4.371, 4.089, 0.1998], [0.281998, 0.0, 1.997986], [2.538002, 2.82, 1.997986], [1.269, 1.551, 4.195773], [4.089, 1.269, 3.796173], [1.551, 4.371, 4.195773], [4.371, 4.089, 3.796173], [-0.281998, 0.0, 5.993959], [3.101998, 2.82, 5.993959], [0.0, 0.0, 0.0], [2.82, 2.82, 0.0], [0.0, 0.0, 3.995973], [2.82, 2.82, 3.995973], [2.82, 0.0, 1.997986], [0.0, 2.82, 1.997986], [2.82, 0.0, 5.993959], [0.0, 2.82, 5.993959]]}, "structure_after_relaxing_A": {"symbols": ["O", "O", "O", "O", "O", "O", "O", "O", "O", "O", "O", "O", "Ta", "Nb", "Nb", "Ta", "K", "K", "K", "K"], "cell": [[5.64, 0.0, 0.0], [0.0, 5.64, 0.0], [3.1e-05, 0.0, 7.990343]], "positions": [[1.409001, 1.408985, 7.990282], [4.231038, 1.408994, -4.3e-05], [1.408993, 4.231006, 7.990386], [4.23103, 4.231015, 6e-05], [2e-05, -1.3e-05, 1.996048], [2.819996, 2.819987, 1.999123], [1.411054, 1.411006, 3.995128], [4.228985, 1.411015, 3.995111], [1.411046, 4.228985, 3.995232], [4.228977, 4.228994, 3.995215], [5.640011, 1.3e-05, 5.994295], [2.820035, 2.820013, 5.991219], [0.0, -0.0, 0.0], [2.82, 2.82, 0.0], [1.6e-05, -0.0, 3.995171], [2.820016, 2.82, 3.995171], [2.820015, -6e-06, 1.997558], [0.0, 2.819994, 1.997613], [2.820016, 6e-06, 5.992785], [3.1e-05, 2.820006, 5.992729]]}}, {"material": "LaScO₃", "is_an_ordered_model_of_an_alloy": false, "strains_along_the_cell_vectors_in_the_plane_percent": [-1.62, -1.62], "principal_strains_in_the_plane_percent": [-1.62, -1.62], "strain_along_the_growth_percent": 1.28, "mean_bonds_A": {"Sc–O": 2.09}, "mean_B_O_B_angles_degrees": {"in the plane": 148.6, "across the plane": 149.8}, "electronic_permittivity_r2scan": 4.65, "share_of_exact_exchange": 0.215, "orbitals_of_the_edges_r2scan": {"valence": {"O 2p": 0.959, "La 5p": 0.011, "La 5d": 0.019, "La 4f": 0.006}, "conduction": {"O 2p": 0.025, "Sc 3d": 0.631, "La 5d": 0.108, "La 4f": 0.235}}, "gap_eV": {"r²SCAN": 4.48, "HSE06": 5.815, "dielectric-dependent hybrid": 6.202, "that hybrid with spin–orbit coupling": 6.201}, "structure_before_relaxing_A": {"symbols": ["O", "O", "O", "O", "O", "O", "O", "O", "O", "O", "O", "O", "Sc", "Sc", "Sc", "Sc", "La", "La", "La", "La"], "cell": [[5.64, 0.0, 0.0], [0.0, 5.64, 0.0], [0.0, 0.0, 8.186945]], "positions": [[1.269, 1.551, -0.204691], [4.089, 1.269, 0.204691], [1.551, 4.371, -0.204691], [4.371, 4.089, 0.204691], [0.281976, 0.0, 2.046736], [2.538024, 2.82, 2.046736], [1.269, 1.551, 4.298163], [4.089, 1.269, 3.888782], [1.551, 4.371, 4.298163], [4.371, 4.089, 3.888782], [-0.281976, 0.0, 6.140209], [3.101976, 2.82, 6.140209], [0.0, 0.0, 0.0], [2.82, 2.82, 0.0], [0.0, 0.0, 4.093473], [2.82, 2.82, 4.093473], [2.82, 0.0, 2.046736], [0.0, 2.82, 2.046736], [2.82, 0.0, 6.140209], [0.0, 2.82, 6.140209]]}, "structure_after_relaxing_A": {"symbols": ["O", "O", "O", "O", "O", "O", "O", "O", "O", "O", "O", "O", "Sc", "Sc", "Sc", "Sc", "La", "La", "La", "La"], "cell": [[5.64, 0.0, 0.0], [0.0, 5.64, 0.0], [0.0, 0.0, 8.210671]], "positions": [[1.154044, 1.669807, 7.784832], [3.974044, 1.150193, 0.425839], [1.665956, 4.489807, 7.784832], [4.485956, 3.970193, 0.425839], [0.533564, 0.150852, 2.052668], [2.286436, 2.970852, 2.052668], [1.154044, 1.669807, 4.531175], [3.974044, 1.150193, 3.679496], [1.665956, 4.489807, 4.531175], [4.485956, 3.970193, 3.679496], [5.106436, -0.150852, 6.158003], [3.353564, 2.669148, 6.158003], [-0.0, -0.0, 0.0], [2.82, 2.82, 0.0], [0.0, 0.0, 4.105336], [2.82, 2.82, 4.105336], [2.879982, -0.216243, 2.052668], [-0.059982, 2.603757, 2.052668], [2.760018, 0.216243, 6.158003], [0.059982, 3.036243, 6.158003]]}}], "superlattice": {"thicknesses_A": {"KTa₀.₅Nb₀.₅O₃": 22.0, "LaScO₃": 26.7}, "atoms_held": [1, 3, 6, 8, 11, 14, 17, 20, 23, 26, 29, 31, 34, 36, 39, 42, 45, 48, 51, 53, 56, 59, 63, 66, 70, 73, 76, 79, 82, 85, 89, 92, 95, 98, 102, 105, 108, 111, 115, 118], "structure_before_relaxing_A": {"symbols": ["O", "O", "O", "O", "O", "O", "O", "O", "O", "O", "O", "O", "O", "O", "O", "O", "O", "O", "O", "O", "O", "O", "O", "O", "O", "O", "O", "O", "O", "O", "O", "O", "O", "Ta", "Ta", "Ta", "Nb", "Nb", "Nb", "Nb", "Nb", "Ta", "Ta", "Ta", "K", "K", "K", "K", "K", "K", "K", "K", "K", "K", "K", "O", "O", "O", "O", "O", "O", "O", "O", "O", "O", "O", "O", "O", "O", "O", "O", "O", "O", "O", "O", "O", "O", "O", "O", "O", "O", "O", "O", "O", "O", "O", "O", "O", "O", "O", "O", "O", "O", "O", "Sc", "Sc", "Sc", "Sc", "Sc", "Sc", "Sc", "Sc", "Sc", "Sc", "Sc", "Sc", "Sc", "La", "La", "La", "La", "La", "La", "La", "La", "La", "La", "La", "La", "La"], "cell": [[5.64, 0.0, 0.0], [0.0, 5.64, 0.0], [8.5e-05, 0.0, 48.658124]], "positions": [[1.409055, 1.408985, 48.658063], [1.409001, 1.408985, 7.990282], [1.409032, 1.408985, 15.980625], [4.231069, 1.408994, 7.9903], [4.2311, 1.408994, 15.980643], [1.408962, 4.231006, 4.3e-05], [1.408993, 4.231006, 7.990386], [1.409024, 4.231006, 15.980729], [4.231061, 4.231015, 7.990403], [4.231092, 4.231015, 15.980746], [2e-05, 5.639987, 1.996048], [5.1e-05, 5.639987, 9.986391], [8.2e-05, 5.639987, 17.976734], [2.819996, 2.819987, 1.999123], [2.820027, 2.819987, 9.989466], [2.820058, 2.819987, 17.979809], [1.411054, 1.411006, 3.995128], [1.411085, 1.411006, 11.985471], [1.411116, 1.411006, 19.975814], [4.228985, 1.411015, 3.995111], [4.229016, 1.411015, 11.985454], [4.229047, 1.411015, 19.975797], [1.411046, 4.228985, 3.995232], [1.411077, 4.228985, 11.985575], [1.411108, 4.228985, 19.975918], [4.228977, 4.228994, 3.995215], [4.229008, 4.228994, 11.985558], [4.229039, 4.228994, 19.975901], [1.1e-05, 1.3e-05, 5.994295], [4.2e-05, 1.3e-05, 13.984638], [2.820035, 2.820013, 5.991219], [2.820066, 2.820013, 13.981562], [2.820097, 2.820013, 21.971905], [-0.0, 0.0, 0.0], [3.1e-05, 0.0, 7.990343], [6.2e-05, 0.0, 15.980686], [2.820031, 2.82, 7.990343], [2.820062, 2.82, 15.980686], [1.6e-05, 0.0, 3.995171], [4.7e-05, 0.0, 11.985514], [7.8e-05, 0.0, 19.975857], [2.820016, 2.82, 3.995171], [2.820047, 2.82, 11.985514], [2.820078, 2.82, 19.975857], [2.820015, 5.639994, 1.997558], [2.820046, 5.639994, 9.987901], [2.820077, 5.639994, 17.978244], [5.64, 2.819994, 1.997613], [3.1e-05, 2.819994, 9.987956], [6.2e-05, 2.819994, 17.978299], [2.820016, 6e-06, 5.992785], [2.820047, 6e-06, 13.983128], [3.1e-05, 2.820006, 5.992729], [6.2e-05, 2.820006, 13.983072], [9.3e-05, 2.820006, 21.973415], [1.154129, 1.669807, 23.600272], [1.154129, 1.669807, 31.810943], [1.154129, 1.669807, 40.021614], [3.974129, 1.150193, 24.45195], [3.974129, 1.150193, 32.662621], [3.974129, 1.150193, 40.873292], [3.974044, 1.150193, 0.425839], [1.666041, 4.489807, 23.600272], [1.666041, 4.489807, 31.810943], [1.666041, 4.489807, 40.021614], [4.486041, 3.970193, 24.45195], [4.486041, 3.970193, 32.662621], [4.486041, 3.970193, 40.873292], [4.485956, 3.970193, 0.425839], [0.533649, 0.150852, 26.078779], [0.533649, 0.150852, 34.28945], [0.533649, 0.150852, 42.500121], [2.286521, 2.970852, 26.078779], [2.286521, 2.970852, 34.28945], [2.286521, 2.970852, 42.500121], [1.154129, 1.669807, 28.557286], [1.154129, 1.669807, 36.767957], [1.154129, 1.669807, 44.978628], [3.974129, 1.150193, 27.705607], [3.974129, 1.150193, 35.916278], [3.974129, 1.150193, 44.126949], [1.666041, 4.489807, 28.557286], [1.666041, 4.489807, 36.767957], [1.666041, 4.489807, 44.978628], [4.486041, 3.970193, 27.705607], [4.486041, 3.970193, 35.916278], [4.486041, 3.970193, 44.126949], [5.106521, 5.489148, 21.973443], [5.106521, 5.489148, 30.184114], [5.106521, 5.489148, 38.394785], [5.106521, 5.489148, 46.605456], [3.353649, 2.669148, 30.184114], [3.353649, 2.669148, 38.394785], [3.353649, 2.669148, 46.605456], [8.5e-05, -0.0, 24.026111], [8.5e-05, -0.0, 32.236782], [8.5e-05, -0.0, 40.447453], [2.820085, 2.82, 24.026111], [2.820085, 2.82, 32.236782], [2.820085, 2.82, 40.447453], [2.82, 2.82, -0.0], [8.5e-05, -0.0, 28.131447], [8.5e-05, -0.0, 36.342118], [8.5e-05, -0.0, 44.552789], [2.820085, 2.82, 28.131447], [2.820085, 2.82, 36.342118], [2.820085, 2.82, 44.552789], [2.880067, 5.423757, 26.078779], [2.880067, 5.423757, 34.28945], [2.880067, 5.423757, 42.500121], [5.580103, 2.603757, 26.078779], [5.580103, 2.603757, 34.28945], [5.580103, 2.603757, 42.500121], [2.760103, 0.216243, 21.973443], [2.760103, 0.216243, 30.184114], [2.760103, 0.216243, 38.394785], [2.760103, 0.216243, 46.605456], [0.060067, 3.036243, 30.184114], [0.060067, 3.036243, 38.394785], [0.060067, 3.036243, 46.605456]]}, "structure_after_relaxing_A": {"symbols": ["O", "O", "O", "O", "O", "O", "O", "O", "O", "O", "O", "O", "O", "O", "O", "O", "O", "O", "O", "O", "O", "O", "O", "O", "O", "O", "O", "O", "O", "O", "O", "O", "O", "Ta", "Ta", "Ta", "Nb", "Nb", "Nb", "Nb", "Nb", "Ta", "Ta", "Ta", "K", "K", "K", "K", "K", "K", "K", "K", "K", "K", "K", "O", "O", "O", "O", "O", "O", "O", "O", "O", "O", "O", "O", "O", "O", "O", "O", "O", "O", "O", "O", "O", "O", "O", "O", "O", "O", "O", "O", "O", "O", "O", "O", "O", "O", "O", "O", "O", "O", "O", "Sc", "Sc", "Sc", "Sc", "Sc", "Sc", "Sc", "Sc", "Sc", "Sc", "Sc", "Sc", "Sc", "La", "La", "La", "La", "La", "La", "La", "La", "La", "La", "La", "La", "La"], "cell": [[5.64, 0.0, 0.0], [0.0, 5.64, 0.0], [8.5e-05, 0.0, 48.658124]], "positions": [[1.265679, 1.472889, 48.210367], [1.409001, 1.408985, 7.990282], [1.385176, 1.407846, 15.961103], [4.231069, 1.408994, 7.9903], [4.20738, 1.405051, 15.999117], [1.468113, 4.387702, -0.455804], [1.408993, 4.231006, 7.990386], [1.383242, 4.223256, 15.959964], [4.231061, 4.231015, 7.990403], [4.204465, 4.228859, 15.999885], [0.137562, 5.650101, 1.939752], [5.1e-05, 5.639987, 9.986391], [0.050573, 5.633236, 17.973415], [2.703703, 2.828111, 2.060571], [2.820027, 2.819987, 9.989466], [2.735389, 2.814145, 17.976463], [1.386971, 1.403618, 4.039366], [1.411085, 1.411006, 11.985471], [1.43559, 1.380498, 20.122518], [4.22043, 1.40406, 3.961891], [4.229016, 1.411015, 11.985454], [4.20125, 1.384543, 19.869099], [1.382654, 4.235985, 4.038439], [1.411077, 4.228985, 11.985575], [1.468732, 4.287057, 20.134743], [4.219554, 4.241339, 3.962767], [4.229008, 4.228994, 11.985558], [4.239822, 4.219947, 19.882513], [-0.01915, 0.001132, 5.994073], [4.2e-05, 1.3e-05, 13.984638], [2.823257, 2.821814, 6.00985], [2.820066, 2.820013, 13.981562], [3.033842, 2.724019, 21.891152], [-0.042406, 0.019962, 0.018548], [3.1e-05, 0.0, 7.990343], [0.055784, 0.02708, 15.977747], [2.820031, 2.82, 7.990343], [2.8675, 2.84804, 15.97586], [0.087978, -0.002662, 4.037468], [4.7e-05, 0.0, 11.985514], [-0.039023, 0.094473, 19.98787], [2.892764, 2.817218, 3.959377], [2.820047, 2.82, 11.985514], [2.831189, 2.926146, 19.980107], [2.858944, 5.632263, 2.007266], [2.820046, 5.639994, 9.987901], [2.819095, 5.672782, 17.948545], [5.63967, 2.813473, 2.006453], [3.1e-05, 2.819994, 9.987956], [0.009152, 2.849904, 17.958742], [2.844779, -0.000235, 6.002138], [2.820047, 6e-06, 13.983128], [0.01275, 2.819415, 6.004106], [6.2e-05, 2.820006, 13.983072], [0.025852, 2.911124, 22.057716], [1.309998, 1.537168, 23.774869], [1.154129, 1.669807, 31.810943], [1.152058, 1.669959, 40.022796], [4.026126, 1.13491, 24.308556], [3.974129, 1.150193, 32.662621], [3.971996, 1.150165, 40.873228], [4.155793, 1.269237, -0.008478], [1.793477, 4.543308, 23.722016], [1.666041, 4.489807, 31.810943], [1.664906, 4.490806, 40.02099], [4.486521, 3.988976, 24.501565], [4.486041, 3.970193, 32.662621], [4.484517, 3.970406, 40.874909], [4.398449, 4.142745, -0.01263], [0.519282, 0.116454, 26.104485], [0.533649, 0.150852, 34.28945], [0.519672, 0.14743, 42.485661], [2.31604, 2.96657, 26.0969], [2.286521, 2.970852, 34.28945], [2.291488, 2.970405, 42.482332], [1.167094, 1.666025, 28.557489], [1.154129, 1.669807, 36.767957], [1.098502, 1.711344, 44.910493], [3.987111, 1.149657, 27.693124], [3.974129, 1.150193, 35.916278], [3.93581, 1.108525, 44.165216], [1.677802, 4.486422, 28.566709], [1.666041, 4.489807, 36.767957], [1.712839, 4.538504, 44.908431], [4.509875, 3.954176, 27.722413], [4.486041, 3.970193, 35.916278], [4.520439, 3.929415, 44.178566], [5.332897, 5.623814, 21.90044], [5.108272, 5.49025, 30.18986], [5.106521, 5.489148, 38.394785], [5.221738, 5.558733, 46.578831], [3.361049, 2.664586, 30.190588], [3.353649, 2.669148, 38.394785], [3.244253, 2.702028, 46.552261], [0.069131, -0.045185, 24.069619], [8.5e-05, 0.0, 32.236782], [-0.005422, -0.000288, 40.436341], [2.817545, 2.818667, 24.070322], [2.820085, 2.82, 32.236782], [2.821456, 2.819924, 40.437409], [2.823172, 2.853819, -0.00988], [0.006031, -0.006141, 28.139118], [8.5e-05, 0.0, 36.342118], [0.01838, -0.009726, 44.521984], [2.838847, 2.822794, 28.139981], [2.820085, 2.82, 36.342118], [2.792268, 2.813219, 44.529651], [2.895118, 5.439408, 26.051029], [2.880067, 5.423757, 34.28945], [2.870532, 5.41857, 42.493304], [5.608976, 2.598652, 26.076981], [5.580103, 2.603757, 34.28945], [5.581752, 2.598241, 42.496216], [2.79303, 0.216275, 22.159964], [2.762403, 0.216327, 30.184582], [2.760103, 0.216243, 38.394785], [2.800504, 0.174245, 46.577605], [0.067139, 3.035383, 30.177633], [0.060067, 3.036243, 38.394785], [-0.022793, 2.967441, 46.586173]]}}, "run_times": ["r²SCAN relaxation of a strained layer in the DFT code, 4 runs (20 atoms): 32 to 76 s each on 16 vCPUs (AMD EPYC, Intel Xeon).", "r²SCAN bands and permittivity of a strained layer in the DFT code, 2 runs (20 atoms): 85 to 160 s each on 16 vCPUs (AMD EPYC, Intel Xeon).", "r²SCAN, HSE06, dielectric-dependent hybrid and spin–orbit levels of a strained layer in the DFT code, 2 runs (20 atoms): 131 to 143 s each on 16 vCPUs (AMD EPYC, Intel Xeon).", "r²SCAN relaxation of the superlattice (120 atoms): 332 s on 16 vCPUs (AMD EPYC)."]}